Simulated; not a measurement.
{"material": "amorphous SiO₂/largely crystalline HfO₂ with an oxide layer of Ce, at 10.9×10¹⁴ cations/cm²", "family": "thinner and thicker dipole layers between amorphous silica and largely crystalline hafnia", "design": {"dopant": "Ce", "codopant": null, "share": 50, "cations": 12}, "added_cations_1e14_per_cm2": {"Ce": 10.88}, "method": "Learned potentials made this structure. NEP89 quenched the two films, and PET-MAD relaxed them, and then, with every mass set to 25 u, melted the middle of the stack at 5000 K, held it at 3200 K for 4.5 ps, cooled it to 1400 K in 9 ps and then to 100 K, and relaxed it. r²SCAN at 500 eV (PAW, Γ point, dipole correction) then relaxed it for up to 12 steps, towards 0.12 eV/Å. Atoms tagged 0 stayed where the potentials put them, and those tagged 2 moved as one body. The undoped stacks' and crystalline oxides' values were calculated beforehand in the DFT code, with the same PAW files. A threshold shift is the vacuum step of a blank, which is the same stack with a layer of HfO₂, less this stack's. The blank's layer has as many cations as this one. What HSE06 adds to the blank is taken from a blank with eight. No cell was tested for whether bonds still join the silica to the hafnia.", "check_against_measurements": "At this dose the method failed its check. With La, Al and Y, mean shifts from the blank were 0.37 V off, where predicting no shift gives 0.29, though the three came out in the measured order. From the stack with no layer, which wasn't the check's zero, they were 0.20 V off. The measured values were interpolated or scaled from other doses, and the other elements and quantities are unchecked at this one. No measured shift was compared for Ce.", "limits": "There is no silicon channel, gate metal or fixed charge, and the layer was put at the interface by hand. The potentials have no explicit long-range electrostatics. PET-MAD's energies favour large dipoles more than r²SCAN's do, so it probably exaggerates differences between layers. The slab's free faces can set its gap. The melt's height is fixed by an assumed volume for each oxide, which the added thickness mostly repeats.", "note": "This is one small glass. Its step scatters from glass to glass by 0.6 to 1.2 V, depending on the layer, so only the mean of many is a prediction. A state's shares are as the DFT code divides it among the atoms, and another division would give other shares.", "zero_of_the_shifts": "The blank only adds HfO₂ to HfO₂, which should shift nothing, yet its vacuum step lies 0.41 ± 0.05 V from that of the stack with no layer, for an unknown cause. So the zero of these shifts is unsure by about that much, and those from the blank were mostly more negative than the measured ones.", "threshold_shift_of_all_cells_V": {"mean": -0.742, "standard_error": 0.063, "cells": 125, "mean_from_the_stack_with_no_layer": -0.341}, "r2SCAN": {"vacuum_step_hafnia_less_silica_eV": -1.632, "slab_gap_eV": 1.904, "highest_filled_state_shares": {"Si": 0.01, "O": 0.9, "Hf": 0.01, "Ce": 0.08}, "lowest_empty_state_shares": {"Si": 0.0, "O": 0.03, "Hf": 0.0, "Ce": 0.96}, "threshold_shift_V": -0.13, "largest_force_left_eV_per_angstrom": 0.067, "dopants": {"Ce": {"effective_coordination_number": 5.65, "oxygen_bond_angstrom": 2.263, "share_of_its_oxygens_on_Si": 0.18, "share_of_its_oxygens_on_Hf": 0.55}}, "Si_O_Si_bridges": 44, "oxygens_on_one_Si": 8, "O_O_bonds": 0}, "structure_from_the_learned_potentials": {"cell_angstrom": [10.5, 10.5, 31.0], "elements": "Si O O Si O O O O O O O O O O Si O O O O Si O Si O Si O O O Si O O Si O Si Si O O O O O Si O O Si Si Si Si Si O O O O O O Si Si O O O Si Si Si Si O O O O O O Si Si O O O O Hf O O Hf Hf O O Hf O O O O O Hf Hf O O Hf Hf O O Hf O O O O O Hf O O O Hf Hf Hf O O Hf O O O Hf O O O O O O O O Hf O Hf Hf Hf Hf O O O O O O O O Hf Hf Hf Hf O O O Ce Ce O O Ce Ce O O O O O Ce Ce Ce O O O O O O O O O Ce Ce O O O Ce O O O O Ce O Ce", "tags": "100111110011010010000000101011011001100100010100000110010011110011111001221221222221111112221121211121212221121212221122112211212111221212221111111111111111111111111111111111111111", "positions_angstrom": [[5.109, 4.789, 9.813], [6.033, 1.217, 6.363], [3.886, 8.082, 8.679], [2.291, 4.181, 10.794], [1.214, 3.296, 9.932], [7.521, 1.731, 11.228], [10.278, 0.924, 9.52], [5.927, 3.47, 10.282], [4.447, 2.524, 8.09], [1.002, 2.716, 5.326], [2.777, 3.333, 12.083], [6.383, 7.876, 12.068], [8.086, 0.843, 8.049], [1.432, 7.754, 9.821], [3.244, 1.565, 8.619], [6.092, 9.52, 7.895], [6.629, 4.882, 15.695], [9.304, 9.105, 8.098], [6.905, 5.936, 6.092], [1.547, 9.244, 5.93], [5.449, 5.414, 8.342], [9.769, 4.477, 8.559], [0.288, 3.91, 7.459], [2.596, 6.413, 6.053], [5.241, 9.564, 10.416], [10.462, 9.365, 5.651], [8.331, 9.922, 10.363], [6.982, 0.121, 7.065], [2.516, 0.931, 12.985], [3.515, 4.501, 9.791], [2.14, 1.703, 5.941], [2.423, 0.111, 16.878], [6.107, 6.334, 12.388], [4.805, 9.402, 8.866], [7.857, 9.764, 5.997], [9.189, 3.294, 9.469], [1.739, 5.587, 11.359], [8.753, 5.523, 7.869], [1.642, 5.239, 5.455], [3.309, 1.796, 11.856], [5.622, 3.816, 6.191], [9.032, 7.354, 6.034], [8.516, 5.862, 6.305], [8.027, 0.284, 11.704], [4.952, 2.414, 6.539], [10.36, 2.418, 10.215], [9.152, 8.893, 6.463], [4.192, 6.049, 6.034], [2.104, 0.169, 5.389], [2.278, 7.878, 5.348], [9.487, 4.816, 5.444], [3.02, 1.556, 10.243], [10.262, 2.399, 11.811], [5.515, 5.344, 6.706], [2.284, 7.912, 8.43], [6.669, 3.486, 12.963], [2.138, 6.531, 7.608], [2.01, 1.713, 7.577], [9.057, 10.451, 9.012], [0.664, 6.511, 10.571], [9.195, 6.514, 12.99], [6.253, 2.656, 11.659], [3.814, 0.082, 8.457], [1.738, 9.137, 7.534], [0.011, 5.586, 9.468], [9.013, 7.892, 13.761], [5.462, 5.82, 11.002], [5.167, 6.158, 13.675], [5.568, 9.247, 11.966], [0.465, 4.179, 5.869], [3.65, 2.209, 5.592], [8.482, 6.441, 18.434], [7.248, 10.151, 25.607], [2.0, 3.14, 25.625], [7.464, 8.374, 21.531], [2.0, 10.144, 25.612], [4.444, 6.637, 25.674], [4.815, 10.141, 20.209], [5.873, 3.14, 24.133], [9.688, 3.144, 25.671], [7.248, 3.147, 25.601], [0.628, 10.145, 24.141], [9.689, 6.647, 25.664], [8.61, 6.689, 21.597], [6.126, 6.625, 21.994], [4.8, 2.903, 18.128], [3.467, 3.114, 21.786], [7.963, 4.173, 14.355], [7.359, 5.048, 21.528], [2.0, 6.647, 25.623], [4.444, 3.135, 25.668], [0.63, 3.146, 24.15], [2.299, 4.933, 21.531], [3.645, 1.363, 19.913], [10.013, 4.894, 23.855], [10.037, 10.298, 20.299], [2.036, 8.392, 23.661], [3.402, 10.105, 21.775], [0.854, 10.145, 22.014], [1.023, 1.313, 20.036], [7.284, 8.394, 23.656], [10.448, 3.134, 20.07], [10.011, 8.396, 23.849], [3.446, 6.878, 17.761], [2.039, 4.897, 23.668], [8.542, 8.395, 25.238], [3.292, 1.387, 25.246], [7.391, 1.266, 21.568], [9.703, 0.181, 18.312], [7.286, 4.902, 23.652], [4.831, 3.102, 20.208], [4.443, 10.137, 25.671], [0.9, 6.697, 21.982], [9.689, 10.145, 25.664], [8.539, 1.395, 25.235], [7.283, 1.395, 23.649], [6.197, 1.346, 19.939], [8.854, 4.427, 20.261], [10.012, 1.398, 23.851], [4.756, 1.388, 23.849], [6.065, 10.14, 21.956], [0.449, 3.087, 18.079], [4.762, 4.891, 23.858], [3.292, 8.387, 25.247], [6.358, 3.141, 21.926], [5.993, 1.33, 17.474], [8.54, 4.894, 25.238], [2.179, 8.438, 21.494], [5.874, 10.141, 24.138], [0.884, 3.166, 21.952], [4.634, 1.332, 15.954], [0.659, 6.777, 17.632], [2.036, 1.4, 23.661], [4.76, 8.388, 23.856], [7.604, 2.572, 17.797], [7.25, 6.646, 25.617], [3.354, 6.721, 21.49], [0.63, 6.645, 24.146], [5.879, 6.641, 24.143], [3.295, 4.888, 25.251], [2.327, 1.359, 21.559], [9.038, 1.73, 20.589], [0.853, 8.609, 19.895], [6.168, 4.791, 19.879], [4.598, 6.63, 19.62], [0.257, 1.53, 13.698], [4.323, 9.335, 12.954], [8.776, 2.383, 14.594], [9.442, 1.643, 16.829], [7.365, 8.588, 17.915], [0.985, 4.932, 20.003], [6.0, 6.696, 17.709], [7.488, 0.271, 16.476], [10.064, 0.094, 15.265], [9.11, 4.293, 16.392], [4.826, 6.716, 15.746], [3.838, 10.066, 14.909], [2.052, 8.458, 17.674], [6.102, 8.408, 20.014], [6.755, 10.222, 12.576], [3.579, 4.703, 19.881], [10.036, 6.898, 11.66], [2.986, 8.236, 15.584], [2.608, 4.286, 16.587], [5.694, 8.585, 15.489], [9.212, 0.135, 12.775], [4.926, 1.752, 12.03], [0.622, 4.9, 16.394], [7.361, 4.764, 17.773], [8.592, 10.094, 21.802], [5.408, 10.08, 18.192], [7.679, 5.83, 12.713], [10.054, 6.642, 19.89], [3.41, 8.668, 19.693], [8.507, 8.23, 16.354], [9.717, 5.305, 13.959], [0.919, 2.524, 15.549], [2.692, 2.253, 17.229], [8.721, 8.644, 19.829], [8.206, 9.555, 14.689]]}, "structure_after_r2SCAN": {"cell_angstrom": [10.5, 10.5, 31.0], "elements": "Si O O Si O O O O O O O O O O Si O O O O Si O Si O Si O O O Si O O Si O Si Si O O O O O Si O O Si Si Si Si Si O O O O O O Si Si O O O Si Si Si Si O O O O O O Si Si O O O O Hf O O Hf Hf O O Hf O O O O O Hf Hf O O Hf Hf O O Hf O O O O O Hf O O O Hf Hf Hf O O Hf O O O Hf O O O O O O O O Hf O Hf Hf Hf Hf O O O O O O O O Hf Hf Hf Hf O O O Ce Ce O O Ce Ce O O O O O Ce Ce Ce O O O O O O O O O Ce Ce O O O Ce O O O O Ce O Ce", "tags": "100111110011010010000000101011011001100100010100000110010011110011111001221221222221111112221121211121212221121212221122112211212111221212221111111111111111111111111111111111111111", "positions_angstrom": [[5.081, 4.812, 9.797], [6.033, 1.217, 6.363], [3.886, 8.082, 8.679], [2.268, 4.194, 10.793], [1.209, 3.29, 9.934], [7.487, 1.748, 11.173], [10.268, 0.917, 9.529], [5.875, 3.49, 10.282], [4.447, 2.524, 8.09], [1.002, 2.716, 5.326], [2.78, 3.349, 12.079], [6.456, 7.91, 12.037], [8.086, 0.843, 8.049], [1.451, 7.764, 9.824], [3.244, 1.565, 8.619], [6.092, 9.52, 7.895], [6.637, 4.961, 15.563], [9.304, 9.105, 8.098], [6.905, 5.936, 6.092], [1.547, 9.244, 5.93], [5.449, 5.414, 8.342], [9.769, 4.477, 8.559], [0.288, 3.91, 7.459], [2.596, 6.413, 6.053], [5.28, 9.585, 10.39], [10.462, 9.365, 5.651], [8.286, 9.918, 10.33], [6.982, 0.121, 7.065], [2.543, 0.939, 12.961], [3.486, 4.548, 9.796], [2.14, 1.703, 5.941], [2.439, 0.198, 16.615], [6.141, 6.364, 12.311], [4.805, 9.402, 8.866], [7.857, 9.764, 5.997], [9.175, 3.295, 9.456], [1.699, 5.585, 11.383], [8.753, 5.523, 7.869], [1.642, 5.239, 5.455], [3.32, 1.82, 11.837], [5.622, 3.816, 6.191], [9.032, 7.354, 6.034], [8.516, 5.862, 6.305], [7.981, 0.302, 11.644], [4.952, 2.414, 6.539], [10.346, 2.422, 10.195], [9.152, 8.893, 6.463], [4.192, 6.049, 6.034], [2.104, 0.169, 5.389], [2.278, 7.878, 5.348], [9.487, 4.816, 5.444], [3.021, 1.568, 10.241], [10.222, 2.437, 11.788], [5.515, 5.344, 6.706], [2.284, 7.912, 8.43], [6.668, 3.509, 12.928], [2.138, 6.531, 7.608], [2.01, 1.713, 7.577], [9.051, 10.447, 9.001], [0.673, 6.523, 10.542], [9.208, 6.553, 12.896], [6.235, 2.676, 11.638], [3.814, 0.082, 8.457], [1.738, 9.137, 7.534], [0.037, 5.578, 9.452], [9.005, 7.903, 13.696], [5.479, 5.881, 10.934], [5.181, 6.186, 13.577], [5.571, 9.237, 11.926], [0.465, 4.179, 5.869], [3.65, 2.209, 5.592], [8.506, 6.558, 18.278], [7.216, 10.275, 25.392], [1.968, 3.264, 25.41], [7.457, 8.492, 21.344], [1.968, 10.269, 25.398], [4.411, 6.761, 25.459], [4.785, 10.264, 20.01], [5.84, 3.264, 23.918], [9.655, 3.268, 25.456], [7.215, 3.271, 25.386], [0.595, 10.269, 23.926], [9.657, 6.771, 25.45], [8.588, 6.798, 21.433], [6.09, 6.742, 21.754], [4.78, 3.022, 17.945], [3.448, 3.232, 21.604], [8.003, 4.225, 14.262], [7.349, 5.168, 21.33], [1.968, 6.771, 25.408], [4.411, 3.259, 25.454], [0.597, 3.27, 23.935], [2.29, 5.05, 21.327], [3.637, 1.492, 19.735], [9.98, 5.019, 23.64], [10.019, 10.412, 20.111], [2.004, 8.517, 23.446], [3.381, 10.225, 21.579], [0.833, 10.264, 21.801], [1.008, 1.426, 19.82], [7.252, 8.518, 23.441], [10.44, 3.247, 19.872], [9.979, 8.52, 23.634], [3.488, 6.972, 17.59], [2.007, 5.021, 23.453], [8.51, 8.519, 25.023], [3.26, 1.512, 25.031], [7.371, 1.387, 21.351], [9.674, 0.186, 18.125], [7.254, 5.027, 23.437], [4.811, 3.227, 20.028], [4.411, 10.261, 25.456], [0.874, 6.824, 21.765], [9.657, 10.269, 25.449], [8.507, 1.519, 25.02], [7.251, 1.52, 23.434], [6.197, 1.447, 19.699], [8.849, 4.538, 20.08], [9.979, 1.522, 23.636], [4.724, 1.512, 23.634], [6.042, 10.279, 21.744], [0.46, 3.21, 17.876], [4.729, 5.015, 23.643], [3.26, 8.511, 25.032], [6.332, 3.256, 21.708], [5.986, 1.441, 17.321], [8.507, 5.019, 25.023], [2.169, 8.559, 21.288], [5.842, 10.265, 23.924], [0.856, 3.274, 21.744], [4.634, 1.492, 15.784], [0.706, 6.883, 17.408], [2.004, 1.524, 23.446], [4.728, 8.513, 23.641], [7.604, 2.681, 17.593], [7.217, 6.77, 25.402], [3.328, 6.842, 21.291], [0.598, 6.77, 23.931], [5.846, 6.765, 23.928], [3.263, 5.012, 25.036], [2.301, 1.477, 21.356], [9.01, 1.842, 20.339], [0.851, 8.717, 19.678], [6.168, 4.908, 19.673], [4.636, 6.751, 19.457], [0.293, 1.496, 13.605], [4.276, 9.277, 12.838], [8.823, 2.435, 14.515], [9.442, 1.726, 16.694], [7.379, 8.722, 17.791], [0.983, 5.038, 19.801], [6.03, 6.823, 17.537], [7.453, 0.332, 16.353], [10.066, 0.15, 15.166], [9.116, 4.42, 16.225], [4.803, 6.794, 15.628], [3.905, 10.133, 14.778], [2.05, 8.567, 17.498], [6.107, 8.55, 19.816], [6.711, 10.261, 12.546], [3.584, 4.82, 19.705], [10.02, 6.971, 11.572], [3.016, 8.291, 15.434], [2.64, 4.447, 16.332], [5.697, 8.72, 15.314], [9.18, 0.148, 12.694], [4.926, 1.765, 12.047], [0.635, 4.993, 16.186], [7.373, 4.894, 17.622], [8.57, 10.232, 21.612], [5.326, 10.195, 17.985], [7.705, 5.836, 12.624], [10.06, 6.753, 19.731], [3.403, 8.78, 19.498], [8.489, 8.298, 16.22], [9.777, 5.331, 13.821], [0.986, 2.59, 15.417], [2.739, 2.382, 16.96], [8.721, 8.74, 19.683], [8.161, 9.598, 14.567]]}, "run_times": ["melt and quench of 2 cells with the learned potential PET-MAD, 64 runs (180 atoms): 2,544 to 5,465 s each on 4 vCPUs (AMD EPYC, Intel Xeon).", "r²SCAN relaxation, 127 runs (180 atoms): 558 to 12,392 s each on 16 vCPUs (AMD EPYC, Intel Xeon).", "HSE06 single point, 4 runs (180 atoms): 775 to 987 s each on 16 vCPUs (AMD EPYC, Intel Xeon)."]}